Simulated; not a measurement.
{"material": "AlN with Zn on 16.7% of the cation sites and Si on 16.7% of the cation sites, as a (0001) film at +3% biaxial strain", "series": ["AlN with 8 X on cation sites and 8 Si on cation sites, in a cell of 48 formula units, as a film at +3% strain: the element X changes", "AlN with 8 Zn on cation sites and 8 X on cation sites, in a cell of 48 formula units, as a film at +3% strain: the element X changes", "AlN with n Zn on cation sites and n Si on cation sites, in a cell of 48 formula units, as a film at +3% strain: the number n changes", "AlN with 8 Zn on cation sites and 8 Si on cation sites, in a cell of 48 formula units, as a film: the strain changes"], "method": "Plane-wave PAW DFT in our DFT code, with static nuclei, in a neutral periodic cell of 48 formula units, Al32Zn8Si8N48. Structures were searched with the learned potential PET-MAD, which also proposed the steps, and relaxed on r²SCAN+rVV10's forces at the k-point (¼, ¼, ¼). Values in r²SCAN, PBEsol and LDA are each relaxed again in that functional, on its own lattice, and HSE06's are single points on the r²SCAN+rVV10 structures. Energies, gaps and charges are taken on four k-points that include Γ, after a search for lower electronic states, which also tries spin in the main method, and in the others if the gap is narrow. A gap is between the last filled and the first empty level there, a defect's included. The smooth cutoff is centred at 570 eV, or 510 eV in HSE06. The film is a bulk cell with no surfaces, whose plane is held at this strain from the same composition's stress-free wurtzite phase (positive is tensile). Its height is free. The cations are in one fixed quasi-random arrangement. Coordinations are Hoppe's effective ones, with their weighted bond lengths. The dopants' and vacancies' sites aren't searched again in the reversed state, so it can differ in energy. Uniform reversal is a climbing elastic band on which the columns of atoms along c are held in step. The atoms are otherwise free. A barrier is its top over the starting state. That top wasn't tested for a second unstable direction, so a lower way may lie beside it. The polarisation is half the charge that a reversal moves along c, by Berry phases. Those phases, and the images' and the reversed state's energies, are at (¼, ¼, ¼). The steepest slope is the field along c at which the band's own path would run downhill throughout. Nothing is relaxed in a field, so it only estimates the intrinsic coercive field. Real films switch by nuclei and moving walls, at lower fields. The free path holds no atoms, and its barrier depends on the cell's size. It was searched with PET-MAD, on which its way between the saddles rests. The other methods have only the saddle that is highest in the main one.", "known_errors": ["The checks against measurements give mean differences, for r²SCAN+rVV10 unless another method is named. Our marks were set beforehand. A value's is in brackets, and changes between compositions or stresses have to be within 50% of their size, with 80% going the right way.", "The polarisation, against the remanent one of AlScN, AlBN, AlYN, AlGdN, GaScN and ZnMgO films: 7% off on 15 values (mark 10%); the changes are 37% off; 6 of 6 go the right way. This met our marks.", "The steepest slope of a uniform reversal's energy against its polarisation, in stress-free cells, against alloy films' coercive fields: 4.0 times as large on 9 values (mark 50%). This missed our marks. In clamped AlScN it's 6 times. Films switch by nuclei and moving walls.", "That slope's relative changes, against those of coercive fields: the changes are 39% off; 12 of 14 go the right way. This met our marks.", "Barriers have no measured values. Other dopants weren't checked, nor the effects of vacancies.", "VASP's r²SCAN+rVV10 differs by 1% on 6 barriers (of 228 meV per formula unit on average).", "In undoped crystals, on 24 barriers (of 409 meV per formula unit on average), the differences from the RPA are 3% for r²SCAN+rVV10, 4% for r²SCAN, 8% for PBEsol, 4% for LDA and 2% for HSE06.", "The free path is searched twice, the second time harder, and the lower sound one is kept. ", "Our DFT code warns that the Berry phases' mesh is coarse, but 2×2×4 k-points changed 7 polarisations by 0.2% at most.", "Another quasi-random arrangement of the dopants changed 12 uniform barriers by 4% on average, and 19 meV per formula unit at most."], "starting_state": {"r²SCAN+rVV10": {"a_A": 3.191, "c_A": 4.911, "c_over_a": 1.539, "mean_u": 0.387, "least_and_most_buckling_of_a_column_A": [0.44, 0.67], "volume_per_cation_site_A3": 21.65, "by_element": {"Al": {"coordination": 3.9, "bond_A": 1.908, "bader_charge_e": 2.5}, "Zn": {"coordination": 3.8, "bond_A": 2.04, "bader_charge_e": 1.11}, "Si": {"coordination": 3.9, "bond_A": 1.786, "bader_charge_e": 3.13}, "N": {"coordination": 3.7, "bond_A": 1.891, "bader_charge_e": -2.37}}, "mean_stress_in_the_plane_GPa": 12.3}, "gap_eV": {"r²SCAN+rVV10": 2.93, "HSE06": 3.79}}, "uniform_reversal": {"by the layered hexagonal structure": {"motion": "Each buckled layer flattens, and buckles the other way.", "barrier_meV_per_formula_unit": {"r²SCAN+rVV10": 320.5, "r²SCAN": 328.2, "PBEsol": 283.6, "LDA": 287.9, "HSE06": 323.2}, "polarisation_uC_per_cm2": {"r²SCAN+rVV10": 125.3, "r²SCAN": 125.2, "PBEsol": 124.0, "LDA": 126.0}, "steepest_slope_as_a_field_there_and_back_MV_per_cm": {"r²SCAN+rVV10": [31.3, 31.4], "r²SCAN": [32.0, 32.1], "PBEsol": [27.8, 27.9], "LDA": [28.6, 28.7]}, "reversed_state's_energy_meV_per_formula_unit": {"r²SCAN+rVV10": -0.2, "r²SCAN": -0.1, "PBEsol": -0.2, "LDA": -0.3}, "r²SCAN+rVV10": {"anions'_mean_travel_against_the_cations_A": 1.11, "effective_charge_of_an_anion_over_that_travel_e": -3.05, "images": {"charge_switched_uC_per_cm2": [0.0, 7.5, 17.8, 33.0, 56.7, 88.1, 125.8, 162.7, 194.1, 217.5, 232.7, 243.1, 250.6], "energy_meV_per_formula_unit": [0.0, 16.2, 58.1, 121.4, 206.3, 285.5, 320.8, 286.5, 206.4, 121.4, 57.9, 16.0, -0.2], "largest_force_left_eV_per_A": 0.05}}, "top": {"r²SCAN+rVV10": {"a_A": 3.191, "c_A": 4.354, "c_over_a": 1.365, "mean_u": 0.5005, "least_and_most_buckling_of_a_column_A": [-0.01, 0.0], "volume_per_cation_site_A3": 19.2, "by_element": {"Al": {"coordination": 3.9, "bond_A": 1.884, "bader_charge_e": 2.52}, "Zn": {"coordination": 4.0, "bond_A": 1.992, "bader_charge_e": 1.15}, "Si": {"coordination": 3.6, "bond_A": 1.766, "bader_charge_e": 3.16}, "N": {"coordination": 3.7, "bond_A": 1.867, "bader_charge_e": -2.4}}, "mean_stress_in_the_plane_GPa": -12.1}, "gap_eV": {"r²SCAN+rVV10": 2.79, "HSE06": 3.69}}}}, "lowest_free_path_found": {"search": "PET-MAD relaxed 10 paths, towards 1 reversed state. The one that was kept, by its r²SCAN+rVV10 top, began as the route by the layered hexagonal structure, taken by single columns. It has 19 high summits in PET-MAD, of which r²SCAN+rVV10 refined 1.", "barrier_meV_per_formula_unit": {"r²SCAN+rVV10": 83.6, "r²SCAN": 81.1, "PBEsol": 75.4, "LDA": 78.0, "HSE06": 81.4}, "r²SCAN+rVV10": {"barrier_eV_per_cell": 4.01, "barrier_over_the_lowest_uniform_one": 0.26, "columns_at_the_top": {"under a fifth of the way": 13, "on their way": 2, "over four fifths of the way": 9}}, "top": {"r²SCAN+rVV10": {"a_A": 3.191, "c_A": 4.945, "c_over_a": 1.55, "mean_u": 0.4837, "least_and_most_buckling_of_a_column_A": [-0.67, 0.69], "volume_per_cation_site_A3": 21.8, "by_element": {"Al": {"coordination": 3.9, "bond_A": 1.901, "bader_charge_e": 2.5}, "Zn": {"coordination": 3.8, "bond_A": 2.034, "bader_charge_e": 1.11}, "Si": {"coordination": 3.8, "bond_A": 1.788, "bader_charge_e": 3.12}, "N": {"coordination": 3.7, "bond_A": 1.886, "bader_charge_e": -2.37}}, "mean_stress_in_the_plane_GPa": 10.4}, "gap_eV": {"r²SCAN+rVV10": 2.63, "HSE06": 3.48}}}, "changes": {"from": "AlN with Zn on 16.7% of the cation sites and Si on 16.7% of the cation sites, as a (0001) film at 0% biaxial strain", "the barrier to uniform reversal by the layered hexagonal structure, in meV per formula unit": {"r²SCAN+rVV10": -188.9, "r²SCAN": -182.8, "PBEsol": -186.4, "LDA": -196.0, "HSE06": -187.0, "methods_agree_on_the_sign": "yes"}, "the barrier on the lowest free path found, in meV per formula unit": {"r²SCAN+rVV10": -9.4, "r²SCAN": -8.5, "PBEsol": -15.2, "LDA": -16.0, "HSE06": -9.2, "methods_agree_on_the_sign": "yes"}, "the polarisation that reverses by the layered hexagonal structure, in μC/cm²": {"r²SCAN+rVV10": -12.9, "r²SCAN": -12.5, "PBEsol": -13.4, "LDA": -13.8, "methods_agree_on_the_sign": "yes"}}, "r²SCAN+rVV10_structure_at_the_top_by_the_layered_hexagonal_structure": {"cell_A": [[9.573, 0.0, 0.0], [0.0, 11.054, 0.0], [0.0, 0.0, 8.709]], "fractional_positions": {"Al": "0.0021 0.9971 0.9753; 0.1677 0.2504 0.9761; 0.9999 0.1653 0.2208; 0.9996 0.9958 0.4670; 0.1678 0.2500 0.4656; 0.0012 0.1642 0.7216; 0.1622 0.4141 0.7197; 0.9981 0.6680 0.2241; 0.1713 0.9130 0.2212; 0.0046 0.5009 0.4681; 0.9932 0.6654 0.7172; 0.1656 0.9168 0.7218; 0.3366 0.1668 0.2261; 0.4973 0.4185 0.2218; 0.4955 0.2538 0.4882; 0.3310 0.4998 0.9516; 0.5001 0.7489 0.9638; 0.5009 0.9183 0.2166; 0.5011 0.7490 0.4812; 0.5042 0.9194 0.7285; 0.8362 0.2524 0.9672; 0.6627 0.1727 0.2263; 0.6669 0.0009 0.4689; 0.8346 0.2472 0.4761; 0.6677 0.1662 0.7190; 0.8376 0.4150 0.7100; 0.6687 0.4947 0.9602; 0.8289 0.9184 0.2098; 0.6631 0.5004 0.4848; 0.8295 0.7547 0.4706; 0.6732 0.6683 0.7281; 0.8323 0.9193 0.7316", "Zn": "0.1706 0.4173 0.2211; 0.3347 0.0030 0.9696; 0.3364 0.9994 0.4741; 0.3275 0.1589 0.7155; 0.5025 0.4180 0.7225; 0.3385 0.6729 0.7279; 0.6644 0.0099 0.9736; 0.8326 0.7488 0.9691", "Si": "0.0031 0.4987 0.9720; 0.1658 0.7448 0.9569; 0.1651 0.7464 0.4863; 0.4979 0.2547 0.9598; 0.3332 0.6647 0.2186; 0.3305 0.5019 0.4901; 0.8321 0.4180 0.2325; 0.6654 0.6616 0.2192", "N": "0.0024 0.9964 0.2215; 0.1635 0.2459 0.2188; 0.9996 0.1650 0.4672; 0.1735 0.4234 0.4822; 0.0013 0.9998 0.7211; 0.1569 0.2530 0.7233; 0.9990 0.1651 0.9757; 0.1578 0.4231 0.9589; 0.9839 0.5009 0.2198; 0.1739 0.7411 0.2235; 0.0084 0.6681 0.4678; 0.1574 0.8974 0.4708; 0.9971 0.5018 0.7217; 0.1566 0.7483 0.7209; 0.0156 0.6554 0.9742; 0.1546 0.8951 0.9730; 0.3315 0.9979 0.2188; 0.5020 0.2564 0.2187; 0.3339 0.1766 0.4558; 0.4893 0.4274 0.4615; 0.3328 0.9857 0.7251; 0.5044 0.2474 0.7306; 0.3423 0.1847 0.9870; 0.4981 0.4153 0.9832; 0.3386 0.5124 0.2276; 0.4983 0.7346 0.2245; 0.3226 0.6633 0.4598; 0.5093 0.9079 0.4626; 0.3256 0.5006 0.7139; 0.5132 0.7510 0.7229; 0.3236 0.6687 0.9866; 0.5052 0.9071 0.9828; 0.6683 0.0072 0.2355; 0.8335 0.2626 0.2218; 0.6652 0.1746 0.4729; 0.8350 0.4180 0.4661; 0.6687 0.0026 0.7065; 0.8356 0.2514 0.7216; 0.6610 0.1884 0.9732; 0.8455 0.4230 0.9770; 0.6761 0.4992 0.2234; 0.8233 0.7440 0.2335; 0.6652 0.6625 0.4561; 0.8347 0.9176 0.4683; 0.6794 0.5044 0.7219; 0.8337 0.7507 0.7060; 0.6585 0.6567 0.9911; 0.8378 0.9197 0.9732"}}, "run_times": ["one route's r²SCAN+rVV10 relaxations and elastic bands in our DFT code, with starts and steps from PET-MAD (96 atoms): 622 s on 8 vCPUs (AMD EPYC 9755).", "a search for paths with PET-MAD, and its r²SCAN+rVV10 saddles in our DFT code, 2 runs (96 atoms): 2,895 to 7,724 s each on 16 vCPUs (AMD EPYC 9755).", "r²SCAN+rVV10 single points in our DFT code, with a search for lower electronic states and Bader charges (96 atoms): 363 s on 8 vCPUs (AMD EPYC 9755).", "the phases, bands and saddle relaxed again in r²SCAN, in our DFT code, with steps from PET-MAD (96 atoms): 424 s on 8 vCPUs (AMD EPYC 9755).", "r²SCAN single points in our DFT code, with a search for lower electronic states (96 atoms): 76 s on 8 vCPUs (AMD EPYC 9755).", "the phases, bands and saddle relaxed again in PBEsol, in our DFT code, with steps from PET-MAD (96 atoms): 525 s on 8 vCPUs (AMD EPYC 9755).", "PBEsol single points in our DFT code, with a search for lower electronic states (96 atoms): 39 s on 8 vCPUs (AMD EPYC 9755).", "the phases, bands and saddle relaxed again in LDA, in our DFT code, with steps from PET-MAD (96 atoms): 437 s on 8 vCPUs (AMD EPYC 9755).", "LDA single points in our DFT code, with a search for lower electronic states (96 atoms): 54 s on 8 vCPUs (AMD EPYC 9755).", "HSE06 single points in our DFT code, with a search for lower electronic states (96 atoms): 23 s on one H100.", "r²SCAN+rVV10 single points in our DFT code, with a search for lower electronic states and Berry phases (96 atoms): 131 s on 8 vCPUs (AMD EPYC 9755).", "r²SCAN single points in our DFT code, with a search for lower electronic states and Berry phases (96 atoms): 160 s on 8 vCPUs (AMD EPYC 9755).", "PBEsol single points in our DFT code, with a search for lower electronic states and Berry phases (96 atoms): 109 s on 8 vCPUs (AMD EPYC 9755).", "LDA single points in our DFT code, with a search for lower electronic states and Berry phases (96 atoms): 72 s on 8 vCPUs (AMD EPYC 9755)."]}